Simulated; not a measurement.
{"formula": "Sn2H3CPO3Cl2", "space_group": "P-1", "property": "surface energy and band edges", "of": {"face": "(0 1 0)", "termination": "H, with H at 0.73 Å, HC at 0.84 Å and SnPOCl at 2.37 Å beneath it as cut"}, "method": {"name": "r²SCAN+rVV10 on a slab, with HSE06 for the band edges that are marked so", "program": "dft", "known_error": "In our tests on ten faces, ionisation energies were on average 0.4 eV off in HSE06 and 0.8 in r²SCAN, and up to 1.1 and 1.7 too low (MgO), and seven faces' affinities 0.3 and 0.4 eV off on average, and up to 0.9 and 1.2; the surface energy is untested."}, "notes": ["Layers, chains or molecules can stay where the learned potential left them, with forces under the limit, so the outer atoms' moves are unsure.", "The cut isn't flat, but goes round some atoms.", "The cut breaks no bond between nearest neighbours.", "The slab is bare and stoichiometric. A learned potential (PET-OMat) chose its cut and starting positions, from which r²SCAN+rVV10 relaxed it, with its middle held. A reconstruction may have been missed.", "The values leave out spin–orbit coupling.", "The remaining notes are on the crystal's structure and ground state.", "The gap in r²SCAN+rVV10 is typically 20 to 30% too narrow, by our tests."], "structure": {"cell": {"a": 4.698, "b": 6.06, "c": 13.56, "alpha": 80.92, "beta": 88.99, "gamma": 89.78}, "sites": [["Sn", "2i", 0.1853, 0.4382, 0.3664], ["Sn", "2i", 0.2114, 0.7573, 0.0688], ["H", "2i", 0.0296, 0.9669, 0.7137], ["H", "2i", 0.3541, -0.0123, 0.6431], ["H", "2i", 0.3454, 0.8453, 0.7696], ["C", "2i", 0.2602, 0.9843, 0.7174], ["P", "2i", 0.3293, 0.2406, 0.7602], ["O", "2i", 0.2052, 0.2334, 0.866], ["O", "2i", 0.2201, 0.436, 0.685], ["O", "2i", 0.3428, 0.7265, 0.2318], ["Cl", "2i", 0.2094, 0.333, 0.1029], ["Cl", "2i", 0.2203, 0.749, 0.4703]], "relaxed_in": "r²SCAN+rVV10", "starting_structure": "a measured one from the Crystallography Open Database", "slab": {"atoms": 72, "thickness_A": 18.0, "surface_cell": {"a": 4.7, "b": 13.56, "gamma": 91.0}}}, "values": {"surface_energy_J_per_m2": 0.14, "ionisation_energy_eV": 5.85, "electron_affinity_eV": 2.11, "ionisation_energy_hse06_eV": 6.16, "electron_affinity_hse06_eV": 1.88, "gap_at_face_eV": 3.74, "tensile_surface_stress_averaged_over_directions_N_per_m": 0.1, "outer_atoms_move_out_from_slab_middle_A": {"H": 0.08}}, "ground_state": {"method": "r²SCAN+rVV10", "program": "dft", "energy_above_hull_meV_per_atom": 0, "magnetic_order": "none"}, "notes_on_the_results": {"notes": ["Some cuts of the crystal, or forms of them, were left out for a molecule that they have, so a lower one may have been missed. A crystal with a scheduled precursor beside another sort of molecule isn't calculated here, since that molecule could be a reagent, and Schedule 2B of the Chemical Weapons Convention lists the precursor as one for chemical weapons."]}, "run_times": {"this_property": ["The learned potential PET-OMat, first guess at the structure, which DFT may not use (24 atoms): 11 s on 4 vCPUs (Intel Xeon).", "The learned potential PET-OMat, screening and relaxations of candidate slabs, 4 runs: from 96 s (at most 128 atoms, 1 face) to 15 min (at most 128 atoms, 16 faces) on 16 vCPUs (AMD EPYC), summing to 28 min.", "r²SCAN+rVV10 relaxation in a fixed cell, 10 runs (cell with vacuum): from 12 s (24 atoms, 12 k-points, 6 steps) to 88 s (96 atoms, 8 k-points, 6 steps) on 16 vCPUs (AMD EPYC), summing to 8.5 min.", "r²SCAN+rVV10 single point, 16 runs: from 7 s (24 atoms, 40 k-points) to 55 s (96 atoms, 10 k-points, cell with vacuum) on 16 vCPUs, summing to 6.2 min.", "r²SCAN+rVV10 single point, 2 runs (24 atoms, 6 k-points, cell with vacuum): 14 to 15 s each on 4 vCPUs (AMD EPYC).", "r²SCAN+rVV10 single point with band energies, 6 runs: from 11 s (24 atoms, 24 k-points, bands at 1 k-point) to 1.7 min (96 atoms, 10 k-points, bands at 22 k-points, cell with vacuum) on 16 vCPUs (AMD EPYC), summing to 5.8 min.", "r²SCAN+rVV10 single point with band energies (24 atoms, 12 k-points, bands at 1 k-point): 10 s on 4 vCPUs (AMD EPYC).", "HSE06 single point with band energies (24 atoms, 12 k-points, bands at 4 k-points): 16 s on 16 vCPUs (AMD EPYC).", "HSE06 single point, 5 runs (cell with vacuum): from 19 s (24 atoms, 6 k-points) to 1.9 min (72 atoms, 3 k-points) on 16 vCPUs (AMD EPYC), summing to 4.8 min.", "Together these used 14 vCPU-hours.", "These runs were for 5 cuts of its faces together."]}}